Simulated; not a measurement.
{"formula": "SrRhPuO6", "space_group": "P-31c", "property": "magnetic ground state among collinear orders", "method": {"name": "r²SCAN+U (U = 1 eV on Pu)", "program": "dft", "known_error": "Our tests don't give its error for the magnetic order of a compound of Np or Pu, and it can choose the wrong order, or give one to a crystal that really has none."}, "notes": ["The moments are spins alone, and a site's is that within a sphere whose radius is about 0.4 of its atom's shortest bond.", "The values with spin–orbit coupling rest on a further run, with no atom moved and the spins started along c. All the others leave it out. A small change in an actinide's spin doesn't show that the coupling matters little.", "The moments on plutonium are the spins alone, without the orbital moment, which opposes the spin and is usually as large or larger. The real moments on plutonium, and their order, may be quite different, or they may vanish.", "With spin–orbit coupling a gap in r²SCAN+U is usually too narrow, so it needn't be nearer the real one than the gap without."], "caution": "Some of these results are doubtful; see the notes after them.", "structure": {"cell": {"a": 5.223, "c": 11.17}, "sites": [["Sr", "2b", 0, 0, 0], ["Rh", "2c", "1/3", "2/3", 0.25], ["Pu", "2d", "2/3", "1/3", 0.25], ["O", "12i", 0.0022, 0.3592, 0.1489]], "relaxed_in": "r²SCAN+U (U = 1 eV on Pu)", "starting_structure": "a calculated one from the Alexandria database"}, "values": {"magnetic_order": "antiferromagnetic", "kind_of_order_is_decided_in_this_method": false, "net_moment_μB_per_formula_unit": 0.0, "site_moments_μB": {"Rh": [0.13, -0.13], "Pu": [1.53, -1.53], "O": [0.11, -0.11]}, "with_spin_orbit": {"sizes_of_spin_moments_μB": {"Pu": 1.32}}, "without_it_on_the_same_k_points": {"sizes_of_spin_moments_μB": {"Pu": 1.53}}, "list_of_orders": [{"order": "the ground state's order (spins opposed in none of the Pu–Pu pairs at 5.22 Å and all at 6.35 Å)", "energy_meV_per_magnetic_atom": -0.2}, {"order": "spins opposed in none of the Pu–Pu pairs at 5.22 Å and half at 6.35 Å", "energy_meV_per_magnetic_atom": -0.1}, {"order": "parallel spins", "energy_meV_per_magnetic_atom": 0}, {"order": "spins opposed in 2/3 of the Pu–Pu pairs at 5.22 Å and 1/3 at 6.35 Å", "energy_meV_per_magnetic_atom": 3.2}]}, "ground_state": {"method": "r²SCAN+U", "program": "dft", "energy_above_hull_meV_per_atom": 111}, "notes_on_the_results": {"notes": ["By their coarse meshes of k-points, the list's energies can be several meV off.", "The magnetic order is undecided, since the lowest states are too close to rank with confidence. One of them has a net moment of 1.0 μB per formula unit, and the values are for another. Spins are parallel out to 5.22 Å, and opposed in all of the Pu–Pu pairs at 6.35 Å and in all at 8.22 Å. The spins form alternating (001) layers, 5.6 Å apart.", "This is the lowest state found from seven collinear starts. The list's distances and energies, per Pu, are from rougher runs with fewer k-points, on the structure relaxed from parallel spins. With the full k-points, and relaxed only where that promised a gain, this state lies 0.2 meV per Pu below parallel spins. Relaxing this order promised next to no gain, so its structure is the one to which the parallel start relaxed. In the rougher runs, an opposed order at +3.2 meV per Pu has a gap in r²SCAN+U that is 0.09 eV wider than parallel spins'. The list leaves out further states, from +3.3 up.", "The electrons with a U may settle in several states, and this is the lowest that a search found in this cell."]}}